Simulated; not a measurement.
{"material": "amorphous Mg₀.₆Hf₀.₄O₁.₄ on Si₃Ge", "family": "amorphous insulators on silicon, germanium and other cubic channels", "design": {"channel": "Si3Ge", "host": "Mg", "guest": "Hf", "share": 0.4, "nitrogen": 0}, "what": "one cell of amorphous Mg₀.₆Hf₀.₄O₁.₄", "formula": "Hf19Mg28O66", "method": "Quenched from the melt with the learned potential PET-MAD, which also gave the vibrations, and relaxed with its cell in r²SCAN (our DFT code). The gap with vibrations is from one snapshot, so its difference from the gap at rest is noisy. A gap is at Γ. It passes over one filled level for every 20 anions, and up to as many empty ones that are spread over fewer than ten atoms. The optical permittivity is from r²SCAN in VASP.", "check_against_measurements": {"summary": "This method failed its check, against internal photoemission from one group on 12 channels and photoemission from seven groups on silicon. Between channels, a change in the insulator's conduction edge over the channel's valence edge was 0.68 eV off (root mean square), where 0.5 was allowed and predicting no change gives 0.70. A change of insulator was 0.69 eV off for electrons, against 0.64, and 0.87 for holes, against 0.92. Without silica, both were about twice as far off as predicting no change. Against internal photoemission, the conduction edges of insulators other than silica lay 0.5 eV too low on silicon, on average, and 0.5 eV too high on germanium. Barriers for holes were 0.7 eV too high on average, and Al₂O₃'s and HfO₂'s on silicon 0.9 to 2.3 eV too high. Nine of the alloy channels weren't compared, SiGe among them. The channel's gap, which the barrier for electrons subtracts, is unchecked, as are the density, the permittivity and the bonds.", "properties": {}}, "caveats": ["By our own rule, a cell is partly crystallised if its cations' strongest Bragg peak is over half a perfect crystal's. Glassy ones have 0.15 to 0.4 of it, and some lie between.", "The hybrid's gaps of these glasses can miss those of real films by about 2 eV either way. Silica's is 9.9 eV against a measured 8.9 (Afanas'ev and Stesmans, 2000)."], "quench_ps": 14.1, "partly_crystallised": false, "density_g_cm3": 6.119, "optical_permittivity_zz": 3.487, "gap_ev": {"r2scan": 4.4, "hse06": 5.398, "dielectric_dependent_pbe0": 6.481, "dielectric_dependent_pbe0_with_vibrations": 6.328}, "cations": {"Hf": {"anions_around": 6.105, "median_bond_angstrom": 2.09}, "Mg": {"anions_around": 4.929, "median_bond_angstrom": 2.046}}, "largest_force_left_ev_angstrom": 0.015, "structure_from_learned_potential": {"lattice_angstrom": [[11.175, 0.0, 0.0], [0.0, 11.175, 0.0], [0.0, 0.0, 11.175]], "sites_fractional": [["Mg", 0.9588, 0.6227, 0.3652], ["Hf", 0.9784, 0.2379, 0.8174], ["Mg", 0.6929, 0.2882, 0.0689], ["O", 0.983, 0.7269, 0.0812], ["O", 0.7564, 0.6887, 0.1516], ["O", 0.1787, 0.2777, 0.4478], ["Mg", 0.7864, 0.4213, 0.3092], ["Mg", 0.6183, 0.5867, 0.1852], ["O", 0.0985, 0.746, 0.4105], ["Hf", 0.8753, 0.5851, 0.0596], ["O", 0.8777, 0.9823, 0.4652], ["O", 0.3044, 0.5901, 0.2324], ["Mg", 0.1294, 0.1741, 0.5829], ["Mg", 0.7281, 0.5036, 0.8046], ["Mg", 0.7031, 0.258, 0.8229], ["O", 0.9383, 0.9006, 0.8127], ["O", 0.2494, 0.9176, 0.885], ["O", 0.4334, 0.7405, 0.6591], ["O", 0.2583, 0.5995, 0.7286], ["O", 0.5921, 0.9835, 0.7696], ["O", 0.0014, 0.9473, 0.0454], ["O", 0.2073, 0.8385, 0.6547], ["Mg", 0.6454, 0.0261, 0.1007], ["O", 0.4942, 0.2907, 0.0923], ["O", 0.8155, 0.6241, 0.8999], ["O", 0.7024, 0.931, 0.2511], ["O", 0.3658, 0.3676, 0.3391], ["O", 0.9122, 0.0314, 0.2386], ["Mg", 0.2501, 0.7174, 0.3331], ["Hf", 0.4238, 0.5459, 0.6564], ["O", 0.4796, 0.9336, 0.5399], ["O", 0.2943, 0.8218, 0.1268], ["O", 0.5649, 0.2171, 0.7245], ["Mg", 0.2358, 0.2565, 0.2815], ["Hf", 0.7713, 0.0752, 0.3444], ["O", 0.5331, 0.6941, 0.3043], ["O", 0.3368, 0.8587, 0.3872], ["Mg", 0.0107, 0.3172, 0.388], ["Mg", 0.7972, 0.8637, 0.5628], ["Mg", 0.2942, 0.959, 0.5402], ["Hf", 0.3402, 0.6455, 0.0738], ["Hf", 0.1291, 0.6799, 0.585], ["Mg", 0.3562, 0.257, 0.487], ["O", 0.7817, 0.5872, 0.386], ["O", 0.5158, 0.5693, 0.4987], ["O", 0.1368, 0.9907, 0.2645], ["O", 0.5035, 0.5691, 0.0573], ["Hf", 0.5386, 0.0878, 0.5979], ["O", 0.7431, 0.8246, 0.7312], ["O", 0.3672, 0.143, 0.2459], ["Mg", 0.229, 0.0909, 0.8735], ["Hf", 0.7681, 0.9809, 0.8396], ["O", 0.9789, 0.218, 0.9941], ["O", 0.5155, 0.1967, 0.4466], ["O", 0.2934, 0.4817, 0.9913], ["Hf", 0.1494, 0.5183, 0.8817], ["Hf", 0.6959, 0.5722, 0.5427], ["O", 0.0733, 0.2504, 0.2255], ["Hf", 0.4718, 0.4175, 0.9666], ["Mg", 0.3094, 0.9672, 0.2471], ["O", 0.9016, 0.7958, 0.3098], ["Hf", 0.3016, 0.7684, 0.7947], ["O", 0.705, 0.0958, 0.5276], ["O", 0.665, 0.7682, 0.4974], ["O", 0.0273, 0.4898, 0.0085], ["O", 0.2078, 0.6899, 0.9425], ["O", 0.118, 0.0081, 0.5213], ["Mg", 0.525, 0.1046, 0.8792], ["O", 0.2145, 0.1004, 0.0496], ["Mg", 0.5745, 0.7776, 0.7639], ["O", 0.0445, 0.6211, 0.76], ["Mg", 0.7161, 0.7561, 0.3223], ["Hf", 0.8672, 0.8623, 0.139], ["O", 0.5987, 0.4307, 0.2773], ["Mg", 0.2241, 0.4514, 0.4797], ["Mg", 0.9688, 0.4592, 0.6631], ["O", 0.4332, 0.4347, 0.7978], ["O", 0.6007, 0.5896, 0.715], ["Mg", 0.3867, 0.8984, 0.9982], ["O", 0.0635, 0.5226, 0.5243], ["Hf", 0.4789, 0.765, 0.4702], ["Hf", 0.0568, 0.0962, 0.1261], ["O", 0.9686, 0.7902, 0.6031], ["Hf", 0.0261, 0.9185, 0.3867], ["O", 0.3464, 0.3914, 0.594], ["Hf", 0.8967, 0.7271, 0.7683], ["O", 0.8308, 0.1336, 0.7487], ["O", 0.978, 0.2767, 0.588], ["O", 0.8386, 0.3582, 0.7626], ["O", 0.8323, 0.5867, 0.6607], ["Mg", 0.4435, 0.5272, 0.3387], ["O", 0.6467, 0.3921, 0.923], ["O", 0.0907, 0.3767, 0.7858], ["Mg", 0.0583, 0.9449, 0.6849], ["O", 0.9695, 0.4633, 0.2873], ["O", 0.6901, 0.1401, 0.9519], ["O", 0.4469, 0.7649, 0.9025], ["O", 0.6672, 0.1737, 0.2169], ["Mg", 0.9852, 0.3652, 0.1287], ["O", 0.3442, 0.1301, 0.6129], ["O", 0.7523, 0.9141, 0.0045], ["Hf", 0.8033, 0.2459, 0.577], ["O", 0.7173, 0.3944, 0.5457], ["O", 0.807, 0.4187, 0.1214], ["Hf", 0.5137, 0.2666, 0.2806], ["O", 0.8391, 0.2489, 0.3909], ["O", 0.0992, 0.1164, 0.755], ["O", 0.2908, 0.6245, 0.4887], ["Mg", 0.392, 0.278, 0.73], ["O", 0.4848, 0.0255, 0.0366], ["Mg", 0.1274, 0.8302, 0.0194], ["Mg", 0.3766, 0.1602, 0.0656], ["O", 0.3717, 0.1979, 0.8857]]}, "structure_after_r2scan": {"lattice_angstrom": [[11.351, -0.051, 0.152], [-0.051, 11.016, 0.284], [0.152, 0.284, 11.139]], "sites_fractional": [["Mg", 0.9635, 0.6211, 0.3627], ["Hf", 0.9769, 0.2394, 0.8227], ["Mg", 0.6977, 0.2856, 0.0606], ["O", 0.9851, 0.7258, 0.0881], ["O", 0.7617, 0.6847, 0.1562], ["O", 0.1791, 0.2862, 0.4465], ["Mg", 0.7865, 0.425, 0.2978], ["Mg", 0.6118, 0.6005, 0.1771], ["O", 0.1071, 0.7365, 0.4053], ["Hf", 0.8805, 0.586, 0.0586], ["O", 0.8722, 0.9843, 0.4574], ["O", 0.3059, 0.585, 0.2365], ["Mg", 0.1255, 0.1816, 0.5856], ["Mg", 0.7393, 0.5106, 0.8113], ["Mg", 0.7, 0.2658, 0.8097], ["O", 0.9353, 0.9026, 0.8085], ["O", 0.2433, 0.9153, 0.8812], ["O", 0.4381, 0.7369, 0.6636], ["O", 0.2603, 0.5983, 0.7291], ["O", 0.5891, 0.975, 0.7749], ["O", 0.0091, 0.9496, 0.044], ["O", 0.217, 0.8394, 0.6505], ["Mg", 0.6423, 0.0172, 0.1008], ["O", 0.4905, 0.2898, 0.0891], ["O", 0.8237, 0.6343, 0.8987], ["O", 0.7031, 0.9254, 0.2546], ["O", 0.3711, 0.3719, 0.3394], ["O", 0.8948, 0.05, 0.2102], ["Mg", 0.2556, 0.7294, 0.3146], ["Hf", 0.4255, 0.5431, 0.658], ["O", 0.4808, 0.9334, 0.5367], ["O", 0.2791, 0.8127, 0.1315], ["O", 0.557, 0.2119, 0.7273], ["Mg", 0.2387, 0.271, 0.2806], ["Hf", 0.7696, 0.0749, 0.33], ["O", 0.5322, 0.697, 0.3039], ["O", 0.3378, 0.8678, 0.3817], ["Mg", 0.0125, 0.3224, 0.3854], ["Mg", 0.7452, 0.9006, 0.5578], ["Mg", 0.2943, 0.9657, 0.5323], ["Hf", 0.3331, 0.6378, 0.0704], ["Hf", 0.1402, 0.6781, 0.5846], ["Mg", 0.3569, 0.2608, 0.4873], ["O", 0.7854, 0.5785, 0.3935], ["O", 0.5223, 0.5587, 0.5019], ["O", 0.1196, 0.9835, 0.2787], ["O", 0.4994, 0.5732, 0.0554], ["Hf", 0.5299, 0.0887, 0.6004], ["O", 0.7441, 0.8284, 0.7247], ["O", 0.3614, 0.1496, 0.2516], ["Mg", 0.2199, 0.0887, 0.8838], ["Hf", 0.7658, 0.9792, 0.8378], ["O", 0.9944, 0.218, 0.9978], ["O", 0.518, 0.2026, 0.4483], ["O", 0.2929, 0.4753, 0.9929], ["Hf", 0.1522, 0.513, 0.8776], ["Hf", 0.696, 0.567, 0.5496], ["O", 0.0808, 0.2518, 0.2253], ["Hf", 0.4764, 0.4232, 0.966], ["Mg", 0.2915, 0.9779, 0.2406], ["O", 0.9042, 0.7977, 0.3145], ["Hf", 0.3027, 0.7685, 0.7945], ["O", 0.6972, 0.0802, 0.5282], ["O", 0.6592, 0.7629, 0.4978], ["O", 0.0289, 0.4921, 0.0052], ["O", 0.2029, 0.6851, 0.9405], ["O", 0.1179, 0.0161, 0.5265], ["Mg", 0.5245, 0.1007, 0.8816], ["O", 0.225, 0.0725, 0.0672], ["Mg", 0.5747, 0.7737, 0.7673], ["O", 0.0457, 0.6212, 0.756], ["Mg", 0.7211, 0.7494, 0.3275], ["Hf", 0.8727, 0.8642, 0.1396], ["O", 0.6009, 0.4344, 0.2694], ["Mg", 0.2304, 0.4571, 0.4759], ["Mg", 0.9691, 0.4602, 0.6645], ["O", 0.4283, 0.4272, 0.8001], ["O", 0.6034, 0.5867, 0.7215], ["Mg", 0.3729, 0.9016, 0.0016], ["O", 0.0728, 0.5223, 0.5256], ["Hf", 0.4727, 0.7658, 0.4675], ["Hf", 0.0601, 0.0931, 0.1344], ["O", 0.9932, 0.7992, 0.5948], ["Hf", 0.024, 0.9038, 0.4158], ["O", 0.3434, 0.3911, 0.5959], ["Hf", 0.9002, 0.7329, 0.7518], ["O", 0.8269, 0.1377, 0.7416], ["O", 0.9728, 0.2802, 0.582], ["O", 0.8526, 0.3679, 0.7922], ["O", 0.8355, 0.5897, 0.6572], ["Mg", 0.4494, 0.5305, 0.3422], ["O", 0.6456, 0.3945, 0.9193], ["O", 0.0961, 0.3727, 0.7828], ["Mg", 0.072, 0.9482, 0.6947], ["O", 0.9672, 0.4667, 0.2789], ["O", 0.6893, 0.1389, 0.9459], ["O", 0.4369, 0.7644, 0.9105], ["O", 0.6598, 0.1723, 0.2122], ["Mg", 0.9865, 0.3612, 0.1253], ["O", 0.3445, 0.1275, 0.6128], ["O", 0.7558, 0.9118, 0.0065], ["Hf", 0.8056, 0.2315, 0.5648], ["O", 0.7209, 0.3814, 0.5791], ["O", 0.8121, 0.4117, 0.1147], ["Hf", 0.5127, 0.2694, 0.2774], ["O", 0.8342, 0.2518, 0.3823], ["O", 0.0986, 0.1181, 0.7593], ["O", 0.3073, 0.6323, 0.4885], ["Mg", 0.3868, 0.2726, 0.7338], ["O", 0.4829, 0.0181, 0.0444], ["Mg", 0.1259, 0.8251, 0.0203], ["Mg", 0.3776, 0.1566, 0.0684], ["O", 0.3656, 0.184, 0.8888]]}, "run_times": ["r²SCAN and HSE06 on the channel's crystal in our DFT code (8 atoms): 120 s on 16 vCPUs (Intel Xeon).", "melt, quench and vibrations of the glass with PET-MAD, 6 runs (113 atoms): 3,678 to 3,972 s each on 4 vCPUs (AMD EPYC).", "r²SCAN relaxation of the glass in our DFT code, 6 runs (113 atoms): 161 to 482 s each on 16 vCPUs (AMD EPYC, Intel Xeon).", "levels of the glass in our DFT code, once with HSE06 and twice with dielectric-dependent PBE0, 6 runs (113 atoms): 420 to 601 s each on 16 vCPUs (AMD EPYC).", "melt and quench of the insulator on the channel with PET-MAD, 10 runs (236 atoms): 1,107 to 2,541 s each on 16 vCPUs (AMD EPYC).", "r²SCAN relaxation of the stack in our DFT code, 10 runs (236 atoms): 178 to 485 s each on 16 vCPUs (AMD EPYC, Intel Xeon)."]}